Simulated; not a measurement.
{"formula": "AgScS2", "space_group": "P-3m1", "property": "point defect", "of": {"defect": "Sc on Ag's site"}, "method": {"name": "r²SCAN supercell at one k-point, searched from several starting structures in PBEsol, corrected for its size, and set against HSE06's band edges", "program": "VASP 6.6.1, with our DFT code for the band edges and the permittivity, and pydefect 0.10.1 for the correction"}, "notes": ["Charges from +2 to 0 were calculated, in a supercell of 48 atoms whose images lie 9.8 Å apart. There, at one mean-value k-point, away from Γ, VASP relaxed ten defect structures with PBEsol, and then, with r²SCAN, the best at each charge that the defect held. A relaxation stops, often at its first step in the second functional, once it is predicted to gain under 4 meV more in the first or 8 meV in the second, and that gain is counted. One that runs out of steps may have up to 50 meV left. The size correction (after Kumagai and Oba) uses a static permittivity of 15 to 30 by axis.", "Where Sc has a partly filled d or f shell, its levels are less sure, since r²SCAN misplaces such a shell.", "Only the nearest neighbours are listed, so longer bonds may be left out.", "The remaining notes are on the crystal's structure and ground state.", "r²SCAN puts Cu's and Ag's filled d levels too high, so such a compound's gap is typically 0.6 to 1.1 eV too narrow, and can close."], "caution": "Some of these results are doubtful; see the notes after them.", "values": {"host_band_gap_eV": 1.94, "stable_charges": [2, 1, 0], "further_charges_may_be_stable": true, "transition_levels": [{"charges": "+2/+1", "above_valence_band_eV": 1.56, "below_conduction_band_eV": 0.38}, {"charges": "+1/0", "above_valence_band_eV": null, "below_conduction_band_eV": null}], "formation_energy_with_fermi_level_at_valence_band_top_eV": {"+2": -0.82, "+1": 0.73, "0": null}, "formation_energy_with_fermi_level_in_mid_gap_eV": 1.11, "growth_for_these_energies": {"favours_the_defect": "most", "chemical_potentials_from_elements_at_0_K_eV": {"Sc": -4.88, "Ag": 0.0}, "in_equilibrium_with": ["elemental Ag", "solid Sc₂S₃ from the Materials Project"]}, "opposite_growth": {"chemical_potentials_from_elements_at_0_K_eV": {"Sc": -5.46, "Ag": -0.17}, "in_equilibrium_with": ["solid Ag₂S from the Materials Project", "solid AgS₂ (structure by analogy)"], "adds_to_formation_energy_eV": 0.4}, "unpaired_electrons": {"+2": 0, "+1": 1}, "capture_of_a_carrier": {"charge_before": 1, "captures": "hole", "zero_phonon_line_eV": 1.56, "relaxation_energy_eV": 0.26, "mean_phonon_energy_meV": 35, "huang_rhys_factor": 7.6, "classical_barrier_to_nonradiative_capture_eV": 1.58, "emission_peak_if_radiative_eV": 1.29, "emission_width_at_300_K_eV": 0.29}}, "structure": {"cell": {"a": 3.718, "c": 6.434}, "sites": [["Ag", "1a", 0, 0, 0], ["Sc", "1b", 0, 0, 0.5], ["S", "2d", "1/3", "2/3", 0.2739]], "relaxed_in": "r²SCAN", "starting_structure": "a calculated one from the Open Quantum Materials Database"}, "ground_state": {"method": "r²SCAN", "program": "our DFT code", "energy_above_hull_meV_per_atom": 0, "magnetic_order": "none"}, "notes_on_the_results": {"notes": ["Aligned by the mean electrostatic potential, HSE06's valence-band top lies 0.39 eV below r²SCAN's, and its conduction-band bottom 0.26 eV above r²SCAN's, whose gap is 1.29 eV with the supercell's settings. Unless it is said below, a deep level stays put while those edges move, so its depth changes by that edge's shift.", "The level (+1/0) isn't given: a further electron may well be held like the one before it, but this method can't show how deeply. It isn't known whether the defect can turn negative.", "At a charge of +2, it has 6 S at 2.65 Å and 2 Sc at 3.36 Å, where Ag had 6 S at 2.78 Å and 2 Sc at 3.22 Å. At a charge of +1, with one unpaired electron and 44% of the atoms' spin on one Sc, it has 6 S at 2.69 Å and 2 Sc at 3.27 Å, where Ag had 6 S at 2.78 Å and 2 Sc at 3.22 Å.", "At a charge of +1 the defect can capture a hole from the valence-band top, which frees 1.56 eV. The atoms then move, by 1.3 amu^½ Å in mass-weighted distance, and give 0.26 eV to phonons, so the emission peaks at 1.29 eV. Of that relaxation, 0.15 eV is the correction for the cell's size, mostly for the ions' polarisation beyond it. The motion and its forces are only those within the cell. By the forces that set off that motion, the phonons' mean energy is 35 meV, and so the Huang–Rhys factor is 7.6. That makes the band 0.23 eV wide at half its height in the cold, and 0.29 eV at 300 K. The two states' parabolas cross 1.6 eV up, which is the classical barrier to capture without light. Any error in HSE06's gap passes into these energies. Stiff modes rule the phonons' mean energy, so the Huang–Rhys factor is a lower bound. In our tests in GaN, this method's emission peaks were 0.15 to 0.9 eV too low.", "These further numbers aren't settled. By r²SCAN's own states, at +2, +1 and 0, (+1/0) lies 0.51 eV inside the conduction band. A carrier in a wide orbital is counted from its band edge there, and moves with it from r²SCAN to HSE06. The energy of so spread an electron depends on the cell. At its one k-point, the perfect crystal's lowest empty level lies 0.38 eV above the conduction-band bottom.", "These numbers aren't settled, and are only for information. With the Fermi level at the valence-band top, the formation energy came out at 2.66 eV or less at a charge of 0. A bound isn't a run's energy, but that of the next charge with a weakly bound carrier added.", "With the Fermi level less than 0.41 eV above the valence-band top its energy is below zero, so it would form until it had pushed the Fermi level back.", "Another form of this crystal is 4 meV per atom lower, so this one may be unstable to a distortion that this supercell can't hold."], "on_the_method": {"known_error": "This sort of defect wasn't checked systematically, but donors' levels deeper than 0.1 eV were 0.4 eV from measured ones on average, and anion vacancies' 0.6 eV; formation energies were 0.5 eV off for Schottky and Frenkel pairs, nearly all in halides, and a like calculation of neutral oxygen vacancies was 0.8 eV off."}}, "run_times": {"this_property": ["Our DFT code, r²SCAN single point (4 atoms, 144 k-points): 7 s on 4 vCPUs (Intel Xeon).", "Our DFT code, HSE06 single point with band energies (4 atoms, 243 k-points, bands at 3 k-points): 30 s on 16 vCPUs (Intel Xeon).", "Our DFT code, r²SCAN single point with band energies (4 atoms, 288 k-points, bands at 4 k-points): 8 s on 4 vCPUs (Intel Xeon).", "Our DFT code, r²SCAN DFPT Γ-point phonons, permittivity and Born charges with their ground state (4 atoms, 243 k-points, further k-points of its own for the field's response): 41 s on 4 vCPUs (AMD EPYC).", "Our DFT code, r²SCAN DFPT Γ-point phonons with their ground state (4 atoms, 972 k-points): 13 s on 16 vCPUs (AMD EPYC).", "pydefect, finite-size charge corrections, 13 runs: 2 to 3 s each on 4 vCPUs (AMD EPYC), summing to 27 s.", "Its runs, timed or not, include those on the perfect crystal, and any on an element, but not those behind its hull of competing phases."]}}